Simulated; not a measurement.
{"formula": "Sc5Co2In2Ga", "space_group": "P4/mbm", "property": "plasma frequency and Fermi velocity", "method": {"name": "r²SCAN", "program": "The DFT code and BoltzTraP2 26.3.1", "known_error": "In our tests on 28 metals, its plasma frequencies missed the measured ones by 13% in the median and were mostly too high, most of all in the magnets Fe and FeSn, at 1.7 and 2.6 times the measured."}, "notes": ["BoltzTraP2 interpolated the bands from 1658 irreducible k-points. The sums over the Fermi surface are at 300 K, without spin–orbit coupling. The plasma frequency is Drude's, unscreened. All electrons are taken to have one mean free path λ, which isn't calculated. Correlations that make electrons heavier are left out.", "These are the figures of the magnetic order that is given, and can change much with that order.", "The remaining notes are on the crystal's structure and ground state.", "r²SCAN puts the magnetic metals Cr, Fe and Co too low in energy beside many of their compounds, so one that has been made can seem unstable, most of all where that element is among its competing phases.", "r²SCAN can give a metal moments that are too large, or that the real one lacks, and can choose the wrong order."], "caution": "The crystal's structure or ground state is in some doubt; see the notes after the results.", "structure": {"cell": {"a": 10.982, "c": 3.227}, "sites": [["Sc", "2c", 0, 0.5, 0.5], ["Sc", "8j", 0.073, 0.2047, 0.5], ["Co", "4g", 0.3694, 0.8694, 0], ["In", "4g", 0.173, 0.673, 0], ["Ga", "2a", 0, 0, 0]], "relaxed_in": "r²SCAN", "starting_structure": "a calculated one from the Alexandria database"}, "values": {"plasma_frequency_eV": 2.93, "rms_fermi_velocity_1e5_m_per_s": 3.28, "resistivity_times_mean_free_path_1e-16_ohm_m2": 21.3, "lowest_plasma_frequency_eV": 2.23, "highest_plasma_frequency_eV": 3.97, "resistivity_times_mean_free_path_along_best_axis_1e-16_ohm_m2": 14.1, "resistivity_times_mean_free_path_along_worst_axis_1e-16_ohm_m2": 28.5}, "ground_state": {"method": "r²SCAN", "program": "dft", "energy_above_hull_meV_per_atom": 119, "magnetic_order": "antiferromagnetic", "kind_of_order_is_decided_in_this_method": false}, "notes_on_the_results": {"notes": ["The plasma frequency is 2.23 eV in the ab plane and 3.97 along c, with a root mean square of 2.93. On their own k-mesh, these sums have 0.60 states per eV and atom at the Fermi level.", "The resistivity times λ is 28.5 × 10⁻¹⁶ Ω m² in the ab plane and 14.1 along c, with a harmonic mean of 21.3.", "The remaining notes are on the crystal's structure and ground state.", "The magnetic order is undecided, since the lowest states are too close to rank with confidence."]}, "run_times": {"this_property": ["r²SCAN single point with band energies, 13 runs (20 atoms, 256 k-points, spin-polarised): from 85 s (bands at 44 k-points) to 4.1 min (bands at 320 k-points) on 16 vCPUs, summing to 38 min.", "BoltzTraP2, band interpolation and Boltzmann transport, 5 runs (20 atoms, 18 bands): from 5 s (44 irreducible k-points) to 17 s (1,658 irreducible k-points) on 4 vCPUs (AMD EPYC), summing to 40 s.", "Together these used 10 vCPU-hours."]}}